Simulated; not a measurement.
{"material": "Ca on ZnSe(001)", "family": "semiconductors under one contact", "design": {"semiconductor": "ZnSe", "face": "(001)", "contact": "Ca"}, "name": "Ca on ZnSe(001)", "semiconductor": "ZnSe", "semiconductor_face": "(001)", "contact": "Ca", "contact_structure": "fcc", "contact_space_group": "Fm-3m", "spin": "none, so any magnetic order is left out", "terminating_element": null, "segregated_element": null, "method": "Periodic cells of alternating semiconductor and contact, each with two interfaces and its own orientation of the contact, which takes the strain. The learned potential PET-MAD chose each cell's endings and arrangement. Our DFT code then relaxed all but the semiconductor's middle in r²SCAN (PAW, 480 eV). A barrier joins r²SCAN's Fermi level to the bulk's HSE06 band edges through the electrostatic potential in that middle, with spin–orbit coupling in the valence edge. It and the interface energy are means of the cell's two interfaces. The interface energy is against the bulk semiconductor and the strained contact, whose strain energy is the learned potential's, at the chemical potentials given, which are in the middle of any range that is left free, and against the pure element for any added atoms. That with no reservoir has each cell at the potentials that favour it least, of those that the two crystals allow. A relaxation has settled once its forces are under 0.12 eV/Å and the next step promises under 0.03 eV, or once they are under 0.35 eV/Å and two steps have gained under 0.03 eV.", "check_against_measurements": {"summary": "The calculated electron barriers were compared with 84 published values, for cleanly laid metals and a few silicides on 16 semiconductors, and their difference between two semiconductors under one contact was 0.42 eV off (root mean square), or 0.38 eV without two partly finished cases. Diamond, SiC, GaN and ZnO were then set aside, as their barriers had been 0.6 to 1.2 eV off in separate checks of changing the contact, and on the other eleven it was 0.30 eV off, against 0.58 eV for predicting none, with barriers that were 0.16 eV too low on average, and nearly 0.4 eV on ZnS, ZnTe and CdTe. The difference between two contacts on one III–V crystal was worse than predicting none, and so was that between two nitrides or other such compounds on Si or Ge. On Ge, counting a later comparison, six of the seven contacts that were calculated under 0.35 eV measure 0.49 to 0.60. The ordered alloys, InAs, GaSb, AlSb, AlP, BP, BAs, BeTe, CdSe, the polar faces of CdS, compound contacts on any of these but Si and Ge, hole barriers, interface energies and the effect of changing the face are unchecked.", "properties": {"electron barrier": {"bar": "missed, with an error in a change of 0.42 eV, against a bar of 0.40 and 1.50 for predicting no change, once two partly finished cases are counted", "least_change_taken_as_resolved": "0.45 eV"}}, "failed": {"a barrier's change between two contacts on one III–V crystal": "an error in a change of 0.22 eV, against a bar of 0.40 and 0.17 for predicting no change", "a barrier's change between two nitrides or other such compounds on Si or Ge": "an error in a change of 0.36 eV, against a bar of 0.40 and 0.26 for predicting no change"}}, "notes": ["every interface is clean and at 0 K; the search lets the outer 3 to 4 Å of each crystal mix, which for a reactive metal can take up most or all of the contact, as that may be only 11 Å thick", "the search is short and can miss the lowest arrangement, and the barriers have no image lowering or band bending", "the k-mesh is shifted to leave out the zone's centre, so states at a band's very edge aren't sampled; a negative barrier means that the Fermi level lies in the band, and its size is rough", "VASP supplied the band edges' small steps from the k-mesh to the true extrema, and the spin–orbit shift"], "caution": "Some of these results are doubtful; see the notes after them.", "electron_barrier_eV": -0.23, "hole_barrier_eV": 2.53, "hse06_band_gap_eV": 2.29, "interface_energy_J_per_m2": -4.62, "interface_energy_with_no_reservoir_J_per_m2": -3.92, "values_are": "means over the cells", "cells_without_a_result": 0, "barrier_standard_error_eV": 0.15, "barrier_standard_error_is": "from the difference between a cell's two interfaces", "chemical_potentials_against_the_elements_eV": {"Zn": -0.85, "Se": -0.85, "Ca": 0.0}, "cells": [{"contact_face": "(100)", "contact_strains_percent": [1.8, 1.8], "area_angstrom2": 80.3, "formula": "Ca27Se48Zn39", "electron_barrier_eV": -0.23, "hole_barrier_eV": 2.52, "interface_energy_J_per_m2": -4.75, "rough_electron_barriers_at_the_semiconductors_upper_and_lower_faces_from_the_field_in_its_middle_eV": [-0.06, -0.4], "k_mesh": [4, 4, 1], "largest_force_eV_per_angstrom": 0.049, "relaxation_settled": true, "thickest_mixed_layer_angstrom": 9.4, "contact_atoms": 27, "contact_atoms_over_3.6_angstrom_from_the_semiconductors": 0, "structure_from_the_learned_potential": {"lattice_angstrom": [[4.007, 8.015, 0.0], [-8.015, 4.007, 0.0], [0.08, -2.243, 35.069]], "species": ["Se", "Se", "Se", "Se", "Zn", "Ca", "Ca", "Ca", "Se", "Se", "Ca", "Zn", "Zn", "Se", "Zn", "Zn", "Ca", "Ca", "Ca", "Ca", "Ca", "Se", "Se", "Se", "Se", "Se", "Zn", "Zn", "Zn", "Zn", "Zn", "Se", "Se", "Se", "Se", "Se", "Zn", "Zn", "Zn", "Zn", "Zn", "Se", "Se", "Se", "Se", "Se", "Zn", "Zn", "Zn", "Zn", "Zn", "Se", "Se", "Se", "Se", "Se", "Zn", "Zn", "Zn", "Zn", "Zn", "Se", "Se", "Se", "Se", "Se", "Zn", "Zn", "Zn", "Zn", "Zn", "Se", "Se", "Se", "Se", "Se", "Zn", "Zn", "Zn", "Zn", "Zn", "Se", "Se", "Se", "Se", "Se", "Ca", "Ca", "Ca", "Zn", "Zn", "Zn", "Zn", "Se", "Se", "Ca", "Ca", "Se", "Ca", "Se", "Ca", "Ca", "Ca", "Ca", "Ca", "Ca", "Ca", "Se", "Se", "Ca", "Ca", "Ca", "Ca", "Ca"], "cartesian_positions_angstrom": [[-2.007, 5.874, -16.174], [0.383, 2.818, -16.189], [-4.316, 9.186, -16.106], [-5.287, 3.548, -15.856], [1.2, 8.44, -14.547], [-2.003, 6.003, -13.273], [0.317, 2.836, -13.239], [-4.326, 9.253, -13.143], [-4.883, 6.412, -13.092], [0.885, 5.718, -13.08], [-5.165, 3.562, -12.888], [-0.518, 8.616, -12.791], [-2.5, 2.035, -12.601], [-7.941, 4.014, -12.165], [-2.152, 3.938, -11.25], [-2.234, 8.272, -11.223], [-0.062, 6.041, -10.23], [-4.017, 6.107, -10.1], [-0.185, 1.898, -9.819], [-3.948, 10.16, -9.684], [0.007, 9.979, -9.643], [1.968, 4.024, -8.836], [-5.98, 4.078, -8.661], [1.965, 7.965, -8.627], [-2.005, 4.015, -8.576], [-1.988, 7.975, -8.566], [0.059, 4.028, -7.129], [-4.088, 7.997, -7.117], [-4.021, 4.048, -7.037], [-8.001, 4.037, -7.026], [0.0, 7.964, -7.006], [-0.002, 10.023, -5.706], [-4.019, 6.042, -5.689], [-4.014, 10.005, -5.731], [0.009, 2.041, -5.708], [0.01, 5.969, -5.675], [2.004, 6.011, -4.25], [-2.004, 2.004, -4.25], [-2.004, 6.011, -4.25], [-2.004, 10.018, -4.25], [-6.011, 6.011, -4.25], [2.004, 8.014, -2.834], [-2.004, 4.007, -2.834], [-2.004, 8.014, -2.834], [-6.011, 4.007, -2.834], [-6.011, 8.014, -2.834], [-4.007, 8.014, -1.417], [0.0, 0.0, -1.417], [0.0, 4.007, -1.417], [0.0, 8.014, -1.417], [-4.007, 4.007, -1.417], [-4.007, 10.018, 0.0], [0.0, 2.004, 0.0], [0.0, 6.011, 0.0], [0.0, 10.018, 0.0], [-4.007, 6.011, 0.0], [-2.004, 6.011, 1.417], [-2.004, 10.018, 1.417], [-6.011, 6.011, 1.417], [2.004, 6.011, 1.417], [-2.004, 2.004, 1.417], [-2.004, 8.014, 2.834], [-6.011, 4.007, 2.834], [-6.011, 8.014, 2.834], [2.004, 8.014, 2.834], [-2.004, 4.007, 2.834], [0.0, 4.007, 4.25], [0.0, 8.014, 4.25], [-4.007, 4.007, 4.25], [-4.007, 8.014, 4.25], [0.0, 0.0, 4.25], [0.04, 6.002, 5.708], [-0.093, 10.003, 5.699], [-3.963, 6.027, 5.647], [-3.924, 9.992, 5.689], [-0.091, 2.025, 5.702], [-6.004, 6.194, 6.9], [-2.161, 2.126, 7.066], [-1.986, 6.111, 7.074], [2.124, 5.996, 7.045], [-2.02, 9.869, 7.259], [-5.991, 4.131, 8.292], [1.962, 7.97, 8.557], [-2.006, 4.096, 8.673], [1.992, 3.993, 8.672], [-2.026, 7.877, 8.796], [-0.045, 1.987, 9.37], [0.114, 6.044, 9.626], [-4.142, 6.062, 9.819], [-3.582, 2.596, 10.425], [3.512, 7.193, 10.462], [-5.918, 3.564, 10.722], [-7.44, 4.568, 12.244], [1.222, 6.08, 12.526], [-4.232, 6.913, 12.823], [1.71, 8.944, 12.764], [-3.795, 9.741, 13.046], [-1.869, 3.737, 13.05], [0.928, 3.267, 13.076], [-1.01, 9.24, 13.488], [-4.658, 4.059, 13.347], [-1.499, 6.507, 13.392], [1.26, 6.231, 15.866], [-1.055, 9.297, 16.274], [-7.538, 4.518, 15.904], [-1.958, 3.704, 15.995], [-4.282, 6.834, 16.001], [-3.944, 9.69, 16.043], [0.908, 3.377, 16.019], [1.627, 8.783, 19.053], [-4.731, 4.122, 18.999], [0.931, 3.444, 19.033], [-1.397, 6.475, 18.996], [-4.036, 9.79, 18.991]]}, "structure_relaxed_in_r2scan": {"lattice_angstrom": [[4.007, 8.015, 0.0], [-8.015, 4.007, 0.0], [0.14, -2.287, 35.1]], "species": ["Se", "Se", "Se", "Se", "Zn", "Ca", "Ca", "Ca", "Se", "Se", "Ca", "Zn", "Zn", "Se", "Zn", "Zn", "Ca", "Ca", "Ca", "Ca", "Ca", "Se", "Se", "Se", "Se", "Se", "Zn", "Zn", "Zn", "Zn", "Zn", "Se", "Se", "Se", "Se", "Se", "Zn", "Zn", "Zn", "Zn", "Zn", "Se", "Se", "Se", "Se", "Se", "Zn", "Zn", "Zn", "Zn", "Zn", "Se", "Se", "Se", "Se", "Se", "Zn", "Zn", "Zn", "Zn", "Zn", "Se", "Se", "Se", "Se", "Se", "Zn", "Zn", "Zn", "Zn", "Zn", "Se", "Se", "Se", "Se", "Se", "Zn", "Zn", "Zn", "Zn", "Zn", "Se", "Se", "Se", "Se", "Se", "Ca", "Ca", "Ca", "Zn", "Zn", "Zn", "Zn", "Se", "Se", "Ca", "Ca", "Se", "Ca", "Se", "Ca", "Ca", "Ca", "Ca", "Ca", "Ca", "Ca", "Se", "Se", "Ca", "Ca", "Ca", "Ca", "Ca"], "cartesian_positions_angstrom": [[-2.042, 5.914, -16.215], [0.373, 2.848, -16.214], [-4.361, 9.23, -16.095], [-5.309, 3.571, -15.922], [1.092, 8.455, -14.589], [-2.009, 6.032, -13.32], [0.317, 2.879, -13.244], [-4.329, 9.252, -13.131], [-4.894, 6.403, -13.138], [0.891, 5.805, -13.124], [-5.081, 3.509, -12.961], [-0.463, 8.552, -12.645], [-2.443, 1.986, -12.659], [-7.841, 4.005, -12.144], [-2.054, 3.908, -11.337], [-2.3, 8.223, -11.217], [-0.056, 6.025, -10.307], [-4.048, 6.094, -10.187], [-0.192, 1.886, -9.851], [-3.903, 10.166, -9.702], [0.044, 9.962, -9.739], [1.972, 4.024, -8.791], [-5.977, 4.087, -8.611], [1.979, 7.956, -8.578], [-2.03, 4.024, -8.559], [-1.991, 8.001, -8.534], [0.039, 4.028, -7.157], [-4.089, 7.991, -7.138], [-3.998, 4.041, -7.043], [-7.99, 4.034, -7.029], [-0.019, 7.966, -7.017], [-0.0, 10.018, -5.66], [-4.02, 6.044, -5.659], [-4.015, 10.004, -5.695], [0.007, 2.036, -5.678], [0.01, 5.965, -5.652], [2.004, 6.011, -4.25], [-2.004, 2.004, -4.25], [-2.004, 6.011, -4.25], [-2.004, 10.018, -4.25], [-6.011, 6.011, -4.25], [2.004, 8.014, -2.834], [-2.004, 4.007, -2.834], [-2.004, 8.014, -2.834], [-6.011, 4.007, -2.834], [-6.011, 8.014, -2.834], [-4.007, 8.014, -1.417], [0.0, 0.0, -1.417], [0.0, 4.007, -1.417], [0.0, 8.014, -1.417], [-4.007, 4.007, -1.417], [-4.007, 10.018, 0.0], [0.0, 2.004, 0.0], [0.0, 6.011, 0.0], [0.0, 10.018, 0.0], [-4.007, 6.011, 0.0], [-2.004, 6.011, 1.417], [-2.004, 10.018, 1.417], [-6.011, 6.011, 1.417], [2.004, 6.011, 1.417], [-2.004, 2.004, 1.417], [-2.004, 8.014, 2.834], [-6.011, 4.007, 2.834], [-6.011, 8.014, 2.834], [2.004, 8.014, 2.834], [-2.004, 4.007, 2.834], [0.0, 4.007, 4.25], [0.0, 8.014, 4.25], [-4.007, 4.007, 4.25], [-4.007, 8.014, 4.25], [0.0, 0.0, 4.25], [0.038, 6.005, 5.673], [-0.1, 10.009, 5.681], [-3.979, 6.026, 5.628], [-3.916, 9.987, 5.653], [-0.11, 2.027, 5.662], [-6.037, 6.152, 6.913], [-2.182, 2.079, 7.092], [-1.991, 6.101, 7.07], [2.14, 5.971, 7.025], [-2.026, 9.896, 7.284], [-6.069, 4.132, 8.301], [1.997, 7.947, 8.48], [-2.021, 4.113, 8.632], [1.972, 3.98, 8.607], [-2.047, 7.882, 8.739], [-0.122, 2.022, 9.467], [0.134, 6.115, 9.608], [-4.19, 6.029, 9.849], [-3.439, 2.668, 10.582], [3.447, 7.356, 10.574], [-5.849, 3.56, 10.746], [-7.412, 4.586, 12.292], [1.223, 6.067, 12.483], [-4.215, 6.897, 12.829], [1.723, 8.932, 12.836], [-3.8, 9.731, 13.059], [-1.834, 3.727, 13.091], [0.968, 3.28, 13.1], [-1.025, 9.228, 13.436], [-4.644, 4.047, 13.349], [-1.483, 6.493, 13.414], [1.277, 6.26, 15.892], [-1.024, 9.293, 16.245], [-7.526, 4.512, 15.919], [-1.944, 3.647, 16.005], [-4.234, 6.807, 16.032], [-3.927, 9.684, 16.066], [0.945, 3.38, 16.021], [1.679, 8.773, 19.069], [-4.704, 4.109, 19.025], [0.953, 3.418, 19.038], [-1.381, 6.461, 18.929], [-4.014, 9.789, 19.044]]}}, {"contact_face": "(100)", "contact_strains_percent": [1.8, 1.8], "area_angstrom2": 64.2, "formula": "Ca25Se38Zn32", "electron_barrier_eV": -0.24, "hole_barrier_eV": 2.53, "interface_energy_J_per_m2": -4.49, "rough_electron_barriers_at_the_semiconductors_upper_and_lower_faces_from_the_field_in_its_middle_eV": [0.01, -0.48], "k_mesh": [4, 4, 1], "largest_force_eV_per_angstrom": 0.09, "relaxation_settled": true, "thickest_mixed_layer_angstrom": 6.2, "contact_atoms": 25, "contact_atoms_over_3.6_angstrom_from_the_semiconductors": 0, "structure_from_the_learned_potential": {"lattice_angstrom": [[8.015, 0.0, 0.0], [0.0, 8.015, 0.0], [1.816, -4.2, 37.16]], "species": ["Se", "Se", "Se", "Ca", "Ca", "Ca", "Ca", "Se", "Se", "Zn", "Zn", "Zn", "Zn", "Ca", "Ca", "Ca", "Ca", "Se", "Se", "Se", "Se", "Zn", "Zn", "Zn", "Zn", "Se", "Se", "Se", "Se", "Zn", "Zn", "Zn", "Zn", "Se", "Se", "Se", "Se", "Zn", "Zn", "Zn", "Zn", "Se", "Se", "Se", "Se", "Zn", "Zn", "Zn", "Zn", "Se", "Se", "Se", "Se", "Zn", "Zn", "Zn", "Zn", "Se", "Se", "Se", "Se", "Zn", "Zn", "Zn", "Zn", "Se", "Se", "Se", "Se", "Ca", "Zn", "Zn", "Zn", "Zn", "Ca", "Ca", "Se", "Ca", "Se", "Ca", "Se", "Se", "Ca", "Se", "Ca", "Ca", "Ca", "Ca", "Ca", "Ca", "Ca", "Ca", "Ca", "Ca", "Ca"], "cartesian_positions_angstrom": [[0.122, 4.014, -16.279], [4.184, 0.014, -16.196], [4.194, 4.013, -16.203], [-0.071, 4.007, -13.368], [-0.078, 0.018, -13.375], [4.143, 0.011, -13.297], [4.141, 4.008, -13.304], [6.041, 2.013, -12.409], [6.042, 6.015, -12.446], [2.02, 6.021, -12.573], [2.022, 2.01, -12.565], [1.994, 0.005, -11.215], [2.009, 4.015, -11.219], [7.97, 6.016, -9.953], [-0.045, 2.01, -9.95], [4.04, 2.009, -9.92], [4.036, 6.014, -9.918], [6.009, 8.015, -8.721], [6.008, 4.011, -8.722], [2.005, 0.006, -8.569], [1.998, 4.013, -8.568], [7.977, 0.002, -7.066], [7.974, 4.011, -7.065], [4.04, 0.002, -7.063], [4.038, 4.01, -7.063], [4.019, 6.012, -5.698], [4.019, 2.005, -5.699], [-0.011, 6.013, -5.699], [-0.011, 2.006, -5.7], [6.011, 2.004, -4.25], [6.011, 6.011, -4.25], [2.004, 2.004, -4.25], [2.004, 6.011, -4.25], [6.011, 4.007, -2.834], [6.011, 8.014, -2.834], [2.004, 4.007, -2.834], [2.004, 8.014, -2.834], [0.0, 8.014, -1.417], [0.0, 4.007, -1.417], [4.007, 8.014, -1.417], [4.007, 4.007, -1.417], [0.0, 2.004, 0.0], [0.0, 6.011, 0.0], [4.007, 2.004, 0.0], [4.007, 6.011, 0.0], [2.004, 6.011, 1.417], [2.004, 2.004, 1.417], [6.011, 6.011, 1.417], [6.011, 2.004, 1.417], [2.004, 8.014, 2.834], [2.004, 4.007, 2.834], [6.011, 8.014, 2.834], [6.011, 4.007, 2.834], [4.007, 4.007, 4.25], [4.007, 8.014, 4.25], [0.0, 4.007, 4.25], [0.0, 0.0, 4.25], [4.01, 6.007, 5.696], [4.001, 2.007, 5.638], [0.002, 6.005, 5.674], [-0.01, 2.007, 5.747], [2.09, 1.992, 7.063], [1.999, 5.989, 7.079], [5.905, 2.015, 7.073], [6.024, 6.016, 7.081], [1.985, 4.03, 8.634], [6.06, 4.053, 8.612], [1.92, -0.043, 8.561], [6.038, 7.986, 8.584], [8.009, 1.988, 9.211], [4.052, 3.318, 9.889], [3.947, 0.616, 9.765], [8.073, 5.571, 10.241], [4.037, 1.823, 11.84], [6.025, 3.91, 12.224], [2.006, 3.862, 12.168], [7.997, 1.822, 12.046], [1.972, -0.257, 12.03], [3.994, 5.823, 12.088], [6.04, -0.294, 11.815], [5.963, 3.831, 15.163], [1.895, 3.84, 15.101], [7.879, 1.746, 15.049], [1.913, -0.203, 15.043], [3.998, 5.884, 15.058], [3.959, 1.792, 14.912], [7.894, 5.886, 15.48], [2.019, 3.804, 17.981], [1.997, -0.138, 17.967], [5.906, 3.798, 18.042], [5.907, -0.147, 18.058], [8.04, 1.89, 20.641], [8.042, 5.756, 20.532], [3.915, 1.858, 21.131], [3.913, 5.787, 21.139]]}, "structure_relaxed_in_r2scan": {"lattice_angstrom": [[8.015, 0.0, 0.0], [0.0, 8.015, 0.0], [1.846, -4.191, 37.228]], "species": ["Se", "Se", "Se", "Ca", "Ca", "Ca", "Ca", "Se", "Se", "Zn", "Zn", "Zn", "Zn", "Ca", "Ca", "Ca", "Ca", "Se", "Se", "Se", "Se", "Zn", "Zn", "Zn", "Zn", "Se", "Se", "Se", "Se", "Zn", "Zn", "Zn", "Zn", "Se", "Se", "Se", "Se", "Zn", "Zn", "Zn", "Zn", "Se", "Se", "Se", "Se", "Zn", "Zn", "Zn", "Zn", "Se", "Se", "Se", "Se", "Zn", "Zn", "Zn", "Zn", "Se", "Se", "Se", "Se", "Zn", "Zn", "Zn", "Zn", "Se", "Se", "Se", "Se", "Ca", "Zn", "Zn", "Zn", "Zn", "Ca", "Ca", "Se", "Ca", "Se", "Ca", "Se", "Se", "Ca", "Se", "Ca", "Ca", "Ca", "Ca", "Ca", "Ca", "Ca", "Ca", "Ca", "Ca", "Ca"], "cartesian_positions_angstrom": [[0.08, 4.009, -16.234], [4.164, 0.009, -16.181], [4.158, 4.014, -16.224], [-0.049, 4.007, -13.315], [-0.063, 0.012, -13.351], [4.132, 0.009, -13.269], [4.127, 4.008, -13.299], [6.039, 2.016, -12.425], [6.041, 6.009, -12.454], [2.026, 6.024, -12.503], [2.028, 2.001, -12.498], [2.012, 0.004, -11.162], [2.018, 4.013, -11.182], [7.964, 6.014, -10.026], [-0.05, 2.008, -10.02], [4.063, 2.008, -10.006], [4.062, 6.011, -10.009], [6.014, 8.016, -8.688], [6.015, 4.011, -8.683], [2.003, 0.003, -8.536], [2.002, 4.011, -8.538], [7.983, 0.001, -7.085], [7.985, 4.01, -7.081], [4.04, 0.001, -7.086], [4.037, 4.009, -7.085], [4.02, 6.012, -5.674], [4.02, 2.005, -5.674], [-0.012, 6.013, -5.671], [-0.012, 2.005, -5.672], [6.011, 2.004, -4.25], [6.011, 6.011, -4.25], [2.004, 2.004, -4.25], [2.004, 6.011, -4.25], [6.011, 4.007, -2.834], [6.011, 8.014, -2.834], [2.004, 4.007, -2.834], [2.004, 8.014, -2.834], [0.0, 8.014, -1.417], [0.0, 4.007, -1.417], [4.007, 8.014, -1.417], [4.007, 4.007, -1.417], [0.0, 2.004, 0.0], [0.0, 6.011, 0.0], [4.007, 2.004, 0.0], [4.007, 6.011, 0.0], [2.004, 6.011, 1.417], [2.004, 2.004, 1.417], [6.011, 6.011, 1.417], [6.011, 2.004, 1.417], [2.004, 8.014, 2.834], [2.004, 4.007, 2.834], [6.011, 8.014, 2.834], [6.011, 4.007, 2.834], [4.007, 4.007, 4.25], [4.007, 8.014, 4.25], [0.0, 4.007, 4.25], [0.0, 0.0, 4.25], [4.013, 6.004, 5.67], [4.006, 2.002, 5.596], [0.002, 6.003, 5.638], [-0.01, 2.002, 5.701], [2.107, 1.987, 7.056], [1.992, 5.968, 7.087], [5.892, 2.0, 7.074], [6.035, 5.999, 7.098], [1.996, 3.986, 8.561], [6.053, 4.01, 8.555], [1.937, -0.045, 8.495], [6.022, 7.987, 8.531], [8.015, 1.966, 9.254], [4.029, 3.279, 9.914], [3.944, 0.582, 9.845], [8.059, 5.828, 10.099], [3.991, 1.849, 11.874], [6.014, 3.962, 12.223], [1.962, 3.922, 12.215], [7.984, 1.876, 12.066], [1.916, -0.235, 12.115], [3.968, 5.872, 12.142], [6.036, -0.251, 11.98], [5.969, 3.816, 15.18], [1.927, 3.835, 15.166], [7.88, 1.724, 15.092], [1.953, -0.188, 15.116], [4.043, 5.909, 15.075], [4.005, 1.771, 14.913], [7.899, 5.9, 15.315], [2.041, 3.811, 18.038], [2.029, -0.146, 18.017], [5.9, 3.798, 18.062], [5.895, -0.148, 18.051], [8.038, 1.89, 20.677], [8.032, 5.774, 20.607], [3.899, 1.888, 21.165], [3.899, 5.77, 21.157]]}}], "notes_on_the_results": {"notes": ["in cells 1 and 2 the two interfaces together are rich in the semiconductor's anions, as the search could choose among a face's endings and add atoms; a real contact with fewer to draw on could have another barrier", "in cells 1 and 2 none of the contact's atoms is clear of the semiconductor's, so the Fermi level is the reacted layer's, which needn't be a metal", "at electron barriers under 0.22 eV the Fermi level is inside r²SCAN's own conduction band, whose electrons may hold the barrier up", "in all of its cells the two crystals have mixed, so the interface isn't abrupt: the barrier there is that of the mixed layer found, and not of the contact's own crystal and face, and the interface energy includes the heat of that reaction, as far as this thin cell and short search let it go", "the search could add or remove atoms at the chemical potentials given, as if from a reservoir, and the interface energy includes what that gained; had the two crystals been their only source, with pure elements left over, the same cells would give −3.92 J/m², or less if those elements reacted in turn", "the calculated gap is 0.2 to 0.4 eV narrower than the measured one"]}, "run_times": ["structure search with the learned potential PET-MAD, 3 runs (92 to 114 atoms): 395 to 552 s each on 16 vCPUs (AMD EPYC).", "r²SCAN relaxation in our DFT code, 2 runs (95 to 114 atoms): 94 to 235 s each on 16 vCPUs (Intel Xeon).", "r²SCAN single point in our DFT code (114 atoms): 1,291 s on 16 vCPUs (Intel Xeon).", "r²SCAN single point in our DFT code (95 atoms): 256 s on 16 vCPUs (Intel Xeon)."]}